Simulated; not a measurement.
{"subject": "A step of wet etching: the Si–Ge bond of SiH₂(GeH₃)–GeH₃, attacked in water by NH₂O⁻, with 3 further water molecules", "context": "The cluster is a free molecule that stands for one site of SiGe, with no lattice to hold it. The etchant is met in alkalis with hydroxylamine. Clusters and etchants are crossed systematically, so this needn't be a workable etch, and one step's rate isn't a film's etch rate.", "cluster_smiles": "[GeH3][SiH2:1][GeH3:2]", "etchant_smiles": "[O-:3]N", "numbered_atoms": "1 is the centre, 2 leaves it, and 3 or an atom like it attacks. Protons on N, O, S and halogens are free to move, so the names are of the starting forms.", "total_charge": -1, "method": {"search": "A learned potential (OrbMol-v2), with a correction for the solvent that we fitted to DFT, searched at random for the complexes, intermediates and saddles, with protons passing directly or by way of the other molecules. It kept only paths on which the named etchant breaks the named bond, though a water may bind the centre too, and which leave the cluster's other bonds whole. So an attack by another of the molecules, on another bond or on a capping group may be faster. Most of that search ran on a quicker network that we taught to copy the potential, which then refined the lowest. All structures are closed shells, so no path by way of radicals, or of the solid's own electrons and holes, was searched.", "structures_and_vibrations": "B3LYP-D4 in PySCF, in a C-PCM continuum of water with SMD's radii (but at least 2 Å for metals), then converged the lowest candidates, followed each saddle downhill to both its ends by relaxations in short steps, and gave the vibrations, by differences of its forces. Its basis is def2-SVP on H to F, and def2-TZVP on heavier atoms without the main groups' f functions, with diffuse functions on N, chalcogens and halogens. Every structure, vibration and energy here is from DFT or beyond. ", "energies": "Final energies are single points by PySCF, in the def2-TZVPD basis with density fitting, in SMD's continuum of water at 25 °C, with SMD18's radii for Br and I and at least 2 Å for each metal. Elements past Kr have def2's scalar-relativistic core potentials, and there is no other relativity, no spin–orbit coupling and no counterpoise correction. The second continuum is C-PCM, with 1.2 times the van der Waals radii (1.32 Å for H, and at least 2.4 Å for metals) and no surface tensions. The values in a vacuum are on the same structures. There most ions with two or more negative charges don't bind their last electrons, which only the basis holds in. CCSD(T) is a composite estimate of its basis limit in a vacuum, with ωB97M-V's solvation energy added: Hartree–Fock in quadruple zeta, MP2's correlation extrapolated from triple and quadruple zeta (both by PySCF), and Psi4's DLPNO-CCSD(T) less its local MP2 in triple zeta, with its normal cut-offs, but for a tight one on pairs and looser ones on triples. The bases are jun-cc-pV(n+d)Z for H, B to F and Al to Cl, cc-pwCVnZ for the d block, and aug-cc-pwCVnZ less its highest diffuse shell for the heavier p block, with core potentials from Cu on. The d block's outer cores and the heavier p block's d shells are correlated, and other cores are frozen. On 14 small reactions of ours, the local approximation was 0.014 eV (0.6% of their mean size) from canonical CCSD(T) on average, and at most 0.04 eV (3%), and bound every complex a little too weakly.", "charges_and_bond_orders": "Charges, Wiberg's bond orders (both in intrinsic atomic orbitals) and frontier levels are ωB97M-V's in SMD. Atoms are numbered by their lines in that point's own structure, and angles are in degrees.", "free_energies": "A free energy adds to each method's energy the zero-point and thermal terms of a rigid rotor and harmonic oscillator, with Grimme's free-rotor entropy for soft modes, at 1 mol/L. Each state is the lowest arrangement that was found for it, with no symmetry number or entropy of conformers, so values are for one bond. Changes of conformer and of hydrogen bonds, the moves of protons away from an intermediate's centre or within the reactants' and products' complexes, and a metal's uptake of water are all taken to be fast.", "barriers_and_rates": "The barrier is the largest rise in free energy along the path, from the separate reactants, their complex, or any intermediate that is reached before that rise's top. B3LYP-D4, with estimated thermal terms, judges which minima off the path are so reached. But where such a minimum seemed deep enough to raise the barrier, and its way in lay within about 30 kJ/mol of that top, ωB97M-V at 25 °C settles it for all methods. Every method's barrier is along the path that is lowest by ωB97M-V, which needn't be its own lowest. Rates are Eyring's, with no tunnelling or recrossing. The continuum is that of pure water at 25 °C at every temperature, which is a rough stand-in for a hot or concentrated bath, and its own entropy is counted in the energy. Bringing molecules together costs a gas's entropy here, so a barrier from the separate reactants probably grows too fast with temperature, by roughly 15 kJ/mol in 100 K, and these rates give no reliable activation energy."}, "known_errors": "These calculations missed their check against measurements, in every method. On 31 measured rates of molecules in water, ωB97M-V's barriers are 13 kJ/mol (17%) off on average, which is over a hundredfold in rate. It orders 49 of 53 clearly different pairs of molecules' rates rightly, but its differences are about as far off as the measured ones are large. Against 19 etch rates of Si, Ge and their compounds, each taken as one site's barrier, it's 27 kJ/mol (30%) off, and orders only 16 of 21 clear pairs rightly, so it doesn't predict selectivities. Its 22 activation energies are 30 kJ/mol (51%) too low on average. No molecule tested an oxidation, fluoride's attack on Si, or any bond of Si or Ge but Si–O, and nothing tested HfO₂, ZrO₂, a low-k film or any III–V compound but AlN. For bonds of Ge, ωB97M-V rightly makes SiGe slower than Si in TMAH, but with a barrier 40 kJ/mol (46%) too high. That of Ge in H₂O₂ is 57 (83%) too high, which wrongly makes it slower than Si there, though it really etches far faster. In our own tests, three new searches in place of the one, with an earlier and less thorough way of following them up, moved 102 barriers by 4 kJ/mol (6%) on average, 13 of them by over 10, and by at most 26. Converging and vibrating the structures again in a triple-zeta basis on every atom moved 21 smaller cases' barriers by 1.2 kJ/mol (1.4%) on average, and by at most 4. The forces leave out the grid's response. Adding it, on a finer grid, moved 34 structures' free energies by 0.3 kJ/mol on average (0.4% of a typical barrier), and by at most 3.", "separate_reactants": {"about": "The zero of every level is the cluster alone at 1 mol/L, and the etchant together with its waters at 1 mol/L, each in the continuum. The etchant's waters are arranged as in a further search, for forms with fewer hydrogen bonds, whose softer vibrations lower the free energy. ", "cluster": {"centre": "Si2", "centre's_charge": 0.28, "centre's_neighbours": [{"atoms": "Si2–Ge3", "group": "GeH₃, which leaves", "length_ang": 2.39, "bond_order": 1.0, "charge": 0.23}, {"atoms": "Si2–Ge1", "group": "GeH₃", "length_ang": 2.391, "bond_order": 1.0, "charge": 0.23, "angle_from_the_leaving_atom": 111}, {"atoms": "Si2–H7", "group": "H", "length_ang": 1.488, "bond_order": 0.96, "charge": -0.12, "angle_from_the_leaving_atom": 110}, {"atoms": "Si2–H8", "group": "H", "length_ang": 1.488, "bond_order": 0.96, "charge": -0.12, "angle_from_the_leaving_atom": 109}], "highest_filled_eV": -9.557, "lowest_empty_eV": 1.316}, "etchant_with_its_waters": {"molecules": "H₂NO⁻ + 3 H₂O", "highest_filled_eV": -8.154, "imaginary_modes_counted_as_real_per_cm": ["20i"]}}, "mechanism": "associative: the centre takes a new group, and the bond breaks afterwards", "lowest_path_found": [{"point": "the reactants' complex", "molecules": "Ge₂SiH₈ + H₂NO⁻ + 3 H₂O", "free_energy_at_25_C_kJ_per_mol": {"ωB97M-V": 31.8, "PBE0-D3(BJ)": 33.1, "r²SCAN-D4": 31.0, "LC-ωPBE-D3(BJ)": 34.6, "ωB97M-V in C-PCM": 36.7}, "energy_without_thermal_terms_by_ωB97M-V_kJ_per_mol": -32.6, "centre": "Si2", "centre's_charge": 0.31, "centre's_neighbours": [{"atoms": "Si2–Ge3", "group": "GeH₃, which leaves", "length_ang": 2.384, "bond_order": 1.0, "charge": 0.23}, {"atoms": "Si2–Ge1", "group": "GeH₃", "length_ang": 2.383, "bond_order": 1.0, "charge": 0.23, "angle_from_the_leaving_atom": 112}, {"atoms": "Si2–H12", "group": "H", "length_ang": 1.5, "bond_order": 0.92, "charge": -0.15, "angle_from_the_leaving_atom": 107}, {"atoms": "Si2–H13", "group": "H", "length_ang": 1.482, "bond_order": 0.96, "charge": -0.12, "angle_from_the_leaving_atom": 113}]}, {"point": "held point 1", "what": "No lower saddle was found for this part, in which Si2–O4 forms. In its place this is the structure relaxed with Si2–O4 held apart, from which DFT falls to the bonded side when it's let go.", "force_left_on_that_bond_eV_per_ang": 0.05, "free_energy_at_25_C_kJ_per_mol": {"ωB97M-V": 37.4, "PBE0-D3(BJ)": 37.6, "r²SCAN-D4": 35.9, "LC-ωPBE-D3(BJ)": 39.0, "ωB97M-V in C-PCM": 43.6}, "energy_without_thermal_terms_by_ωB97M-V_kJ_per_mol": -24.8, "centre": "Si2", "centre's_charge": 0.28, "centre's_neighbours": [{"atoms": "Si2–Ge3", "group": "GeH₃, which leaves", "length_ang": 2.393, "bond_order": 1.0, "charge": 0.23}, {"atoms": "Si2–Ge1", "group": "GeH₃", "length_ang": 2.389, "bond_order": 1.0, "charge": 0.23, "angle_from_the_leaving_atom": 112}, {"atoms": "Si2–O4", "group": "O(N)", "length_ang": 3.368, "bond_order": 0, "charge": -0.68, "hydrogen_bonds_accepted": 2, "angle_from_the_leaving_atom": 79}, {"atoms": "Si2–H12", "group": "H", "length_ang": 1.487, "bond_order": 0.96, "charge": -0.12, "angle_from_the_leaving_atom": 110}, {"atoms": "Si2–H13", "group": "H", "length_ang": 1.491, "bond_order": 0.95, "charge": -0.13, "angle_from_the_leaving_atom": 109}]}, {"point": "intermediate 1", "what": "an adduct", "molecules": "Ge₂SiH₁₀NO⁻ + 3 H₂O", "free_energy_at_25_C_kJ_per_mol": {"ωB97M-V": 13.8, "PBE0-D3(BJ)": 14.2, "r²SCAN-D4": 13.7, "LC-ωPBE-D3(BJ)": 25.1, "ωB97M-V in C-PCM": 5.2}, "energy_without_thermal_terms_by_ωB97M-V_kJ_per_mol": -54.4, "centre": "Si2", "centre's_charge": 0.59, "centre's_neighbours": [{"atoms": "Si2–Ge3", "group": "GeH₃, which leaves", "length_ang": 2.566, "bond_order": 0.72, "charge": -0.01}, {"atoms": "Si2–Ge1", "group": "GeH₃", "length_ang": 2.401, "bond_order": 0.94, "charge": 0.14, "angle_from_the_leaving_atom": 91}, {"atoms": "Si2–O4", "group": "O(N)", "length_ang": 1.865, "bond_order": 0.41, "charge": -0.64, "hydrogen_bonds_accepted": 1, "angle_from_the_leaving_atom": 174}, {"atoms": "Si2–H12", "group": "H", "length_ang": 1.498, "bond_order": 0.89, "charge": -0.18, "angle_from_the_leaving_atom": 89}, {"atoms": "Si2–H13", "group": "H", "length_ang": 1.494, "bond_order": 0.88, "charge": -0.17, "angle_from_the_leaving_atom": 89}]}, {"point": "held point 2", "what": "No lower saddle was found for this part, in which Si2–Ge3 breaks. In its place this is the structure relaxed with Si2–Ge3 held apart, from which DFT falls to the bonded side when it's let go.", "force_left_on_that_bond_eV_per_ang": 0.07, "free_energy_at_25_C_kJ_per_mol": {"ωB97M-V": 16.5, "PBE0-D3(BJ)": 30.4, "r²SCAN-D4": 28.8, "LC-ωPBE-D3(BJ)": 39.6, "ωB97M-V in C-PCM": 8.8}, "energy_without_thermal_terms_by_ωB97M-V_kJ_per_mol": -45.9, "note": "By ωB97M-V, with the thermal terms, it lies under a neighbouring minimum, and so is no barrier from that side.", "centre": "Si2", "centre's_charge": 0.82, "centre's_neighbours": [{"atoms": "Si2–Ge3", "group": "GeH₃, which leaves", "length_ang": 3.458, "bond_order": 0.14, "charge": -0.38}, {"atoms": "Si2–Ge1", "group": "GeH₃", "length_ang": 2.389, "bond_order": 0.96, "charge": 0.17, "angle_from_the_leaving_atom": 76}, {"atoms": "Si2–O4", "group": "O(N)", "length_ang": 1.71, "bond_order": 0.64, "charge": -0.66, "hydrogen_bonds_accepted": 0, "angle_from_the_leaving_atom": 176}, {"atoms": "Si2–H12", "group": "H", "length_ang": 1.476, "bond_order": 0.91, "charge": -0.17, "angle_from_the_leaving_atom": 75}, {"atoms": "Si2–H13", "group": "H", "length_ang": 1.48, "bond_order": 0.93, "charge": -0.14, "angle_from_the_leaving_atom": 75}], "other_imaginary_modes_counted_as_real_per_cm": ["19i"]}, {"point": "intermediate 2", "what": "an intermediate with the bond broken and a new group on the centre", "molecules": "GeSiH₇NO + GeH₃⁻ + 3 H₂O", "free_energy_at_25_C_kJ_per_mol": {"ωB97M-V": 19.4, "PBE0-D3(BJ)": 30.8, "r²SCAN-D4": 30.4, "LC-ωPBE-D3(BJ)": 41.3, "ωB97M-V in C-PCM": 13.4}, "energy_without_thermal_terms_by_ωB97M-V_kJ_per_mol": -45.3, "centre": "Si2", "centre's_charge": 0.82, "centre's_neighbours": [{"atoms": "Si2–Ge3", "group": "GeH₃, which leaves", "length_ang": 3.338, "bond_order": 0.15, "charge": -0.36}, {"atoms": "Si2–Ge1", "group": "GeH₃", "length_ang": 2.389, "bond_order": 0.96, "charge": 0.17, "angle_from_the_leaving_atom": 82}, {"atoms": "Si2–O4", "group": "O(N)", "length_ang": 1.709, "bond_order": 0.65, "charge": -0.66, "hydrogen_bonds_accepted": 0, "angle_from_the_leaving_atom": 163}, {"atoms": "Si2–H12", "group": "H", "length_ang": 1.48, "bond_order": 0.91, "charge": -0.17, "angle_from_the_leaving_atom": 82}, {"atoms": "Si2–H13", "group": "H", "length_ang": 1.478, "bond_order": 0.92, "charge": -0.14, "angle_from_the_leaving_atom": 64}]}, {"point": "saddle 1", "what": "Between the two ends of its descents, Si2–O7 forms and H22 moves from O7 to Ge3.", "unstable_mode_per_cm": "1348i", "that_mode_mostly_changes": ["O7–H22", "Ge3–H22"], "free_energy_at_25_C_kJ_per_mol": {"ωB97M-V": 41.3, "PBE0-D3(BJ)": 51.4, "r²SCAN-D4": 41.1, "LC-ωPBE-D3(BJ)": 56.3, "ωB97M-V in C-PCM": 34.8}, "energy_without_thermal_terms_by_ωB97M-V_kJ_per_mol": -13.9, "centre": "Si2", "centre's_charge": 0.89, "centre's_neighbours": [{"atoms": "Si2–Ge3", "group": "GeH₃, which leaves", "length_ang": 4.174, "bond_order": 0, "charge": -0.11}, {"atoms": "Si2–Ge1", "group": "GeH₃", "length_ang": 2.405, "bond_order": 0.93, "charge": 0.12, "angle_from_the_leaving_atom": 75}, {"atoms": "Si2–O4", "group": "O(N)", "length_ang": 1.813, "bond_order": 0.49, "charge": -0.64, "hydrogen_bonds_accepted": 1, "angle_from_the_leaving_atom": 139}, {"atoms": "Si2–O7", "group": "OH₂", "length_ang": 1.946, "bond_order": 0.39, "charge": -0.8, "hydrogen_bonds_accepted": 0, "angle_from_the_leaving_atom": 44}, {"atoms": "Si2–H12", "group": "H", "length_ang": 1.484, "bond_order": 0.89, "charge": -0.19, "angle_from_the_leaving_atom": 60}, {"atoms": "Si2–H13", "group": "H", "length_ang": 1.486, "bond_order": 0.9, "charge": -0.18, "angle_from_the_leaving_atom": 132}], "other_changing_bonds": [{"atoms": "Ge3–H22", "length_ang": 1.842, "bond_order": 0.56}, {"atoms": "O7–H22", "length_ang": 1.261, "bond_order": 0.38}]}, {"point": "the products' complex", "molecules": "GeSiH₈NO₂⁻ + GeH₄ + 2 H₂O", "free_energy_at_25_C_kJ_per_mol": {"ωB97M-V": -49.5, "PBE0-D3(BJ)": -26.8, "r²SCAN-D4": -37.0, "LC-ωPBE-D3(BJ)": -36.6, "ωB97M-V in C-PCM": -48.4}, "energy_without_thermal_terms_by_ωB97M-V_kJ_per_mol": -114.0, "centre": "Si2", "centre's_charge": 0.95, "centre's_neighbours": [{"atoms": "Si2–Ge3", "group": "GeH₄, which leaves", "length_ang": 4.801, "bond_order": 0, "charge": 0.38}, {"atoms": "Si2–Ge1", "group": "GeH₃", "length_ang": 2.419, "bond_order": 0.89, "charge": 0.08}, {"atoms": "Si2–O4", "group": "O(N)", "length_ang": 1.867, "bond_order": 0.46, "charge": -0.62, "hydrogen_bonds_accepted": 1}, {"atoms": "Si2–O7", "group": "OH", "length_ang": 1.788, "bond_order": 0.54, "charge": -0.98, "hydrogen_bonds_accepted": 0}, {"atoms": "Si2–H12", "group": "H", "length_ang": 1.493, "bond_order": 0.87, "charge": -0.21}, {"atoms": "Si2–H13", "group": "H", "length_ang": 1.506, "bond_order": 0.86, "charge": -0.23}], "imaginary_modes_counted_as_real_per_cm": ["12i"]}], "barrier": {"at_25_C_kJ_per_mol": {"ωB97M-V": 41.3, "PBE0-D3(BJ)": 51.4, "r²SCAN-D4": 41.1, "LC-ωPBE-D3(BJ)": 56.3, "ωB97M-V in C-PCM": 43.6}, "range_over_the_methods_kJ_per_mol": 15.2, "that_range_as_percent_of_ωB97M-V's_barrier": 37, "by_ωB97M-V_it_runs": "from the separate reactants to saddle 1", "its_parts_by_ωB97M-V_kJ_per_mol": {"energy_in_a_vacuum": -80.8, "the_continuum": 66.9, "zero_point_energy": -1.3, "thermal_enthalpy": -1.3, "minus_T_times_entropy": 57.7}, "the_same_rise_by_the_structures'_B3LYP-D4_kJ_per_mol": 63.6}, "rates": [{"celsius": 25, "barrier_by_ωB97M-V_kJ_per_mol": 41.3, "log10_of_the_rate_per_second_with_1_mol_per_L_of_etchant": {"ωB97M-V": 5.6, "PBE0-D3(BJ)": 3.8, "r²SCAN-D4": 5.6, "LC-ωPBE-D3(BJ)": 2.9, "ωB97M-V in C-PCM": 5.2}, "log10_of_the_dilute_rate_constant_from_the_separate_reactants_by_ωB97M-V_L_per_mol_s": 5.6}, {"celsius": 80, "barrier_by_ωB97M-V_kJ_per_mol": 51.8, "log10_of_the_rate_per_second_with_1_mol_per_L_of_etchant": {"ωB97M-V": 5.2, "PBE0-D3(BJ)": 3.7, "r²SCAN-D4": 5.2, "LC-ωPBE-D3(BJ)": 3.0, "ωB97M-V in C-PCM": 4.9}}], "net_reaction": {"about": "That bond's reaction with the neutral reagent, between separate molecules in the continuum with no explicit water, each at 1 mol/L but for water, which is pure. Against eight measured equilibria, ωB97M-V's net reactions are 28 kJ/mol (109%) too favourable for the four in which HF replaces a borate's OH, and 6 (47%) off on average for the rest.", "smiles": "NO + [GeH3][SiH2][GeH3] >> NO[SiH2][GeH3] + [GeH4]", "free_energy_at_25_C_kJ_per_mol": {"ωB97M-V": -50.9, "PBE0-D3(BJ)": -32.7, "r²SCAN-D4": -46.1, "LC-ωPBE-D3(BJ)": -40.5, "CCSD(T)": -47.1, "ωB97M-V in C-PCM": -52.2}, "energy_without_thermal_terms_by_ωB97M-V_kJ_per_mol": -45.2}, "other_saddles_or_held_points": {"about": "These are the structures' own B3LYP-D4 energies, with no thermal terms, above the reactants' complex. None is on the paths above.", "list": [{"between": ["an intermediate with the bond broken and a new group on the centre", "a side reaction's product"], "is_a_saddle": false, "energy_kJ_per_mol": 14.9, "changing_bonds_ang": ["Si–O 3.37"]}, {"between": ["the products' complex", "an intermediate with the bond broken and a new group on the centre"], "is_a_saddle": true, "energy_kJ_per_mol": 19.3, "changing_bonds_ang": ["Ge–H 1.84", "N–H 1.36"]}, {"between": ["the reactants' complex", "an adduct"], "is_a_saddle": true, "energy_kJ_per_mol": 25.3, "changing_bonds_ang": ["Si–O 2.36"]}, {"between": ["an intermediate with the bond broken and a new group on the centre", "an adduct"], "is_a_saddle": true, "energy_kJ_per_mol": 37.0, "changing_bonds_ang": ["Si–Ge 3.04"]}, {"between": ["an adduct", "a side reaction's product"], "is_a_saddle": true, "energy_kJ_per_mol": 40.5, "changing_bonds_ang": ["Si–Ge 2.58", "Si–O 2.53"]}, {"between": ["intermediate 1", "an adduct"], "is_a_saddle": true, "energy_kJ_per_mol": 62.6, "changing_bonds_ang": ["Si–O 2.21", "O–H 1.42", "O–H 1.07"]}]}, "starts_in_the_search": 9345, "series": ["Si–GeH₃, with H or GeH₃ on the centre, in which what changes is the number of GeH₃ groups on the centre", "Si(GeH₃)–GeH₃, with H or OH on the centre, in which what changes is the number of OH groups on the centre", "Si(GeH₃)–GeH₃, with H or F on the centre, in which what changes is the number of F groups on the centre", "MH₂ with two M′H₃ groups, one of which leaves, in which what changes is the elements M and M′", "SiH₂(GeH₃)–GeH₃ with each etchant"], "structures_ang": {"the separate cluster": ["Ge -1.961 -0.333 0.190", "Si 0.163 0.576 0.803", "Ge 1.845 -0.081 -0.761", "H -2.370 0.162 -1.212", "H -1.897 -1.874 0.157", "H -3.062 0.081 1.189", "H 0.534 0.108 2.167", "H 0.075 2.062 0.844", "H 1.973 -1.617 -0.805", "H 3.225 0.506 -0.394", "H 1.476 0.410 -2.177"], "the reactants' complex": ["Ge -0.382 1.564 2.359", "Si 0.465 2.052 0.186", "Ge 2.330 0.682 -0.386", "O -0.714 -0.533 -0.248", "N -0.344 -1.744 0.411", "O -0.383 -0.718 -2.780", "O -3.165 0.013 0.291", "O 0.722 -3.154 -1.662", "H -0.169 0.091 2.761", "H -1.895 1.868 2.466", "H 0.325 2.431 3.429", "H 0.975 3.461 0.248", "H -0.588 2.071 -0.857", "H 2.384 -0.606 0.458", "H 3.661 1.436 -0.139", "H 2.317 0.277 -1.876", "H -1.186 -2.121 0.863", "H 0.274 -1.485 1.189", "H -0.506 -0.638 -1.756", "H 0.376 -0.151 -2.979", "H -2.177 -0.179 0.095", "H -3.155 0.599 1.062", "H 0.367 -2.737 -0.814", "H 0.464 -2.480 -2.320"], "held point 1": ["Ge 1.028 -1.948 -1.475", "Si 1.045 -2.028 0.912", "Ge 2.334 -0.249 1.861", "O -0.620 0.676 -0.212", "N -1.356 0.978 0.975", "O -3.918 0.808 0.057", "O 1.210 2.429 -0.638", "O -2.188 0.510 -2.223", "H 1.967 -3.032 -2.058", "H 1.519 -0.586 -2.001", "H -0.382 -2.213 -2.040", "H -0.342 -1.980 1.448", "H 1.630 -3.326 1.353", "H 3.253 0.389 0.797", "H 1.432 0.862 2.434", "H 3.236 -0.760 3.007", "H -1.016 1.879 1.331", "H -1.075 0.294 1.687", "H -3.026 0.899 0.521", "H -3.631 0.690 -0.870", "H 0.500 1.712 -0.452", "H 2.033 2.061 -0.287", "H -1.548 0.596 -1.412", "H -2.083 1.336 -2.716"], "intermediate 1": ["Ge -1.887 0.015 1.329", "Si 0.341 -0.879 1.308", "Ge -0.114 -2.158 3.486", "O 0.830 -0.083 -0.306", "N 1.017 1.327 -0.299", "O 2.127 2.049 -2.687", "O -0.876 -0.717 -2.282", "O 0.249 0.808 -4.346", "H -2.914 -1.129 1.143", "H -2.205 1.059 0.222", "H -2.242 0.688 2.678", "H 1.400 -0.094 2.020", "H 0.592 -2.178 0.615", "H 1.073 -3.073 3.967", "H -1.308 -3.182 3.517", "H -0.396 -1.321 4.786", "H 1.616 1.550 0.507", "H 0.109 1.767 -0.099", "H 1.719 1.829 -1.790", "H 2.114 3.017 -2.737", "H -1.727 -0.358 -1.990", "H -0.242 -0.485 -1.547", "H 0.929 1.292 -3.823", "H -0.205 0.256 -3.670"], "held point 2": ["Ge 1.848 0.109 -1.233", "Si 0.792 1.066 0.685", "Ge -1.210 2.028 -1.965", "O 1.773 0.695 2.035", "N 1.804 -0.724 2.277", "O -1.794 -1.308 -0.770", "O 0.237 -2.513 0.715", "O -3.415 -0.492 1.319", "H 2.250 1.206 -2.244", "H 1.001 -0.938 -1.977", "H 3.163 -0.595 -0.798", "H -0.547 0.541 1.018", "H 0.838 2.545 0.696", "H -1.536 1.626 -3.481", "H -0.368 3.330 -2.356", "H -2.585 2.819 -1.736", "H 2.794 -0.985 2.233", "H 1.528 -0.832 3.258", "H -1.035 -1.707 -0.281", "H -1.471 -0.435 -1.081", "H 0.791 -1.883 1.249", "H 0.862 -2.929 0.102", "H -2.869 0.170 1.770", "H -2.851 -0.794 0.566"], "intermediate 2": ["Ge 1.747 -0.325 0.655", "Si 0.231 1.433 0.092", "Ge 1.221 0.634 -2.994", "O -0.110 2.306 1.521", "N -0.740 1.532 2.553", "O -2.795 -1.630 -0.026", "O -0.784 -1.940 -1.960", "O -1.442 -1.174 2.371", "H 1.963 -0.364 2.191", "H 1.238 -1.717 0.235", "H 3.133 -0.104 0.015", "H -1.066 0.956 -0.436", "H 0.817 2.529 -0.709", "H 0.617 1.900 -3.761", "H 2.672 1.264 -2.783", "H 1.600 -0.177 -4.322", "H -0.622 -1.690 2.395", "H -1.606 2.036 2.772", "H -2.308 -1.469 0.814", "H -0.161 -2.580 -1.581", "H -0.138 1.644 3.376", "H -0.230 -1.133 -2.110", "H -2.090 -1.710 -0.706", "H -1.147 -0.223 2.398"], "saddle 1": ["Ge 1.659 0.156 -0.402", "Si -0.641 0.822 -0.629", "Ge -0.588 -3.260 -1.499", "O -0.657 1.904 0.826", "N -0.446 1.207 2.056", "O 0.999 4.030 0.685", "O -0.805 -0.257 -2.240", "O -0.352 -1.610 2.343", "H 2.420 0.856 0.753", "H 1.839 -1.366 -0.187", "H 2.451 0.479 -1.697", "H -1.702 -0.065 -0.091", "H -0.946 2.017 -1.459", "H -0.575 -3.490 0.064", "H -1.696 -4.305 -1.908", "H 0.707 -4.068 -1.891", "H -0.428 -2.047 1.480", "H -1.192 1.522 2.683", "H 0.445 4.822 0.734", "H -0.159 -0.070 -2.941", "H 0.424 1.581 2.451", "H -0.719 -1.493 -2.006", "H 0.359 3.272 0.726", "H -0.396 -0.635 2.148"], "the products' complex": ["Ge -2.106 -1.509 0.447", "Si -0.738 -0.207 1.958", "Ge 1.244 -1.425 -2.242", "O 0.099 0.726 0.574", "N -0.677 1.654 -0.165", "O 2.715 1.129 0.273", "O -1.317 -1.093 3.399", "O 1.350 2.946 -1.541", "H -2.140 -1.087 -1.049", "H -1.661 -2.998 0.432", "H -3.597 -1.562 0.889", "H 0.649 -0.673 2.257", "H -1.354 1.099 2.387", "H 2.691 -0.908 -2.143", "H 0.848 -2.100 -0.920", "H 1.157 -2.453 -3.387", "H 1.742 0.937 0.404", "H -1.221 2.206 0.513", "H 0.535 2.551 -1.116", "H 3.045 0.379 -0.244", "H 0.300 -0.251 -2.539", "H -2.255 -0.952 3.593", "H 2.063 2.469 -1.074", "H -1.369 1.120 -0.706"]}, "run_times": ["search by a learned potential (OrbMol-v2) plus a model of solvation (24 atoms): 689 s on 32 vCPUs (AMD EPYC).", "convergence of saddles, with the descents to their ends, by B3LYP-D4 in C-PCM water, in PySCF, 25 runs (24 atoms): 64 to 2,167 s each on 8 vCPUs (AMD EPYC, Intel Xeon).", "relaxation of the lowest candidates by B3LYP-D4 in C-PCM water, in PySCF, 4 runs (24 atoms): 426 to 474 s each on 8 vCPUs (AMD EPYC, Intel Xeon).", "vibrations by B3LYP-D4 in C-PCM water, in PySCF, 8 runs (24 atoms): 528 to 1,067 s each on 16 vCPUs (AMD EPYC, Intel Xeon).", "def2-TZVPD single points in PySCF, in four functionals in SMD water, and in ωB97M-V also in C-PCM and a vacuum, 14 runs (5 to 24 atoms): 25 to 850 s each on 4 vCPUs (AMD EPYC, Intel Xeon).", "search by a learned potential (OrbMol-v2) plus a model of solvation, 3 runs (11 to 13 atoms): 15 to 217 s each on 16 vCPUs (AMD EPYC, Intel Xeon).", "relaxation of the lowest candidates by B3LYP-D4 in C-PCM water, in PySCF, 5 runs (5 to 13 atoms): 22 to 147 s each on 4 vCPUs (AMD EPYC).", "vibrations by B3LYP-D4 in C-PCM water, in PySCF, 5 runs (5 to 13 atoms): 15 to 201 s each on 4 vCPUs (AMD EPYC).", "search by a learned potential (OrbMol-v2) plus a model of solvation, 2 runs (5 atoms): 15 to 72 s each on 4 vCPUs (AMD EPYC)."]}